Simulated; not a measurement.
{"material": "amorphous Sb₄₈Ge₂₂Te₃₀", "family": "selector and phase-change alloys", "design": {"base": "Sb", "second": "Te", "second_percent": 30, "third": "Ge", "third_percent": 22, "fourth": null, "fourth_percent": 0}, "nominal_atomic_percent": {"Ge": 22.0, "Sb": 48.0, "Te": 30.0}, "method": "One cell of this glass, which learned potentials quenched from the melt and DFT then relaxed. One cell's values scatter about the glass's. The melts were cooled under a load, which was chosen to bring six trial glasses near their measured densities. So fast a quench leaves more disorder than a real glass has, and the composition may really crystallise or unmix. VASP then calculated the cells in r²SCAN+rVV10 at one k-point, without spin. A cell counts as relaxed if no force is over 0.15 eV/Å. A learned potential proposes how the ions follow a strain or a field, and directions in which it slides are pinned. That can leave one cell's modulus a fifth too high. The moduli are Voigt's averages, an upper bound. Neighbours are counted within 0.4 Å of the sum of their covalent radii but not across four-membered rings, and their means are over the atoms. The mean bond length averages each kind of bond's median. The formation energy is from the elements' crystals and molecules, whose runs had their own cutoff and k-meshes, with no correction. The electrons' responses are plain r²SCAN's. The spectrum is of independent electrons on a finer mesh, with the empty bands raised by HSE06's shift. Tauc's line is fitted where α is 100,000 to 400,000 per cm. The index is at 1550 nm, from that spectrum alone. The index leaves out the defects' absorption, below the Tauc gap or under 0.25 eV in r²SCAN. A nearly gapless cell's index can be a fifth from the others'.", "check_against_measurements": {"summary": "Against measurements on chalcogenide films and glasses, this method's mean error, and its root-mean-square error in a change, were: density 3% low and 4% (32 cases, and 1 with no value); Young's modulus 14% low and 20% (32 cases); index 7% high and 11% (18 cases); dielectric constant κ 4% high and 24% (8 cases, and 2 with no value); Tauc gap 22% low and 29% (27 cases). Over amorphous materials of all sorts, they were 1% high and 2% for 50 bond lengths, and 1% high and 13% for 53 coordination numbers. Between like materials the Tauc gap did no better than predicting no change. There were too few cases to judge dielectric constant κ. No formation energy or thermal conductivity was compared.", "properties": {"density": {"bar": "met", "least_change_taken_as_resolved": "10%"}, "Young's modulus": {"bar": "missed, with an error in a change of 20%, against a bar of 13% and 44% for predicting no change", "least_change_taken_as_resolved": "22%"}, "refractive index": {"bar": "missed, with an error in a change of 11%, against a bar of 3.5% and 22% for predicting no change", "least_change_taken_as_resolved": "13%"}, "mean bond length": {"bar": "missed, with an error in a change of 2.7% among films, against a bar of 2% and 22% for predicting no change", "least_change_taken_as_resolved": "4%"}, "mean coordination number": {"bar": "missed, with an error in a change of 13% (15% among films), against a bar of 10% and 69% for predicting no change", "least_change_taken_as_resolved": "17%"}}, "failed": {"Tauc gap, between like materials": "an error in a change of 29%, against a bar of 9% and 24% for predicting no change"}}, "atoms_in_the_cell": {"Ge": 22, "Sb": 48, "Te": 30}, "density_g_per_cm3": 5.915, "youngs_modulus_gpa": 28.834, "mean_coordination": 3.0, "mean_bond_length_angstrom": 2.794, "formation_energy_ev_per_atom": 0.097, "bulk_modulus_gpa": 22.204, "shear_modulus_gpa": 11.232, "failures": [], "structure_from_the_learned_potential": {"cubic_cell_side_angstrom": 14.599, "positions_angstrom": {"Ge": [[9.56, 1.048, 1.373], [0.407, 0.581, 10.911], [0.216, 1.866, 13.042], [10.46, 14.118, 3.255], [14.593, 9.975, 2.388], [12.084, 9.679, 13.841], [1.828, 11.363, 3.387], [14.569, 3.928, 7.756], [13.369, 8.787, 4.121], [3.426, 2.972, 11.865], [5.587, 14.578, 7.358], [7.436, 13.311, 8.421], [10.625, 8.794, 7.007], [10.724, 11.592, 3.265], [11.518, 6.555, 7.804], [8.499, 1.502, 13.401], [13.567, 13.948, 1.123], [3.637, 8.531, 2.527], [13.885, 7.933, 13.651], [1.811, 1.176, 0.144], [3.107, 0.004, 7.777], [7.728, 2.532, 2.24]], "Sb": [[4.402, 5.137, 10.729], [1.14, 4.339, 12.494], [6.808, 8.166, 11.041], [6.438, 7.349, 14.442], [12.638, 0.812, 9.627], [12.588, 11.437, 1.294], [9.054, 0.521, 9.497], [4.57, 10.957, 8.38], [10.223, 5.217, 13.827], [8.32, 8.426, 8.538], [1.183, 8.072, 0.964], [2.234, 14.511, 3.408], [8.713, 9.94, 2.553], [6.541, 12.045, 3.256], [2.557, 4.819, 7.37], [9.773, 10.911, 10.243], [6.6, 9.771, 6.637], [0.627, 7.796, 5.837], [12.197, 10.789, 5.395], [4.954, 3.292, 4.985], [4.944, 14.03, 11.151], [1.506, 13.256, 0.757], [8.453, 11.402, 14.594], [4.194, 8.356, 9.65], [12.929, 0.522, 3.446], [6.517, 11.753, 10.371], [12.55, 10.5, 9.337], [7.249, 5.315, 10.77], [10.452, 3.22, 5.05], [4.73, 13.524, 13.974], [12.96, 6.955, 10.063], [7.119, 13.765, 0.968], [14.54, 12.85, 4.681], [12.169, 13.027, 7.993], [11.654, 6.827, 3.398], [12.391, 1.214, 14.11], [3.899, 6.788, 13.064], [9.649, 9.211, 12.508], [13.902, 11.034, 11.817], [0.439, 13.041, 7.481], [7.516, 5.67, 7.899], [9.293, 13.366, 11.824], [5.922, 10.171, 13.915], [0.944, 8.665, 11.698], [10.261, 6.676, 11.291], [13.17, 5.417, 13.992], [4.398, 10.948, 1.636], [4.321, 1.841, 14.201]], "Te": [[10.151, 4.323, 8.146], [1.964, 5.501, 4.656], [2.969, 9.453, 4.943], [13.192, 5.559, 6.083], [14.078, 5.638, 2.05], [7.283, 3.687, 14.505], [9.35, 0.585, 5.375], [10.562, 8.085, 1.044], [2.597, 1.854, 5.86], [6.568, 2.393, 7.071], [1.148, 2.362, 2.351], [9.199, 7.816, 5.027], [12.057, 13.684, 12.24], [2.301, 1.921, 9.644], [13.452, 4.142, 10.164], [5.646, 6.883, 2.54], [13.589, 1.623, 6.991], [1.417, 6.952, 8.866], [4.902, 7.108, 7.239], [8.18, 4.518, 3.902], [8.629, 11.905, 6.622], [0.842, 10.3, 7.87], [4.792, 13.042, 5.347], [5.393, 1.449, 2.867], [11.424, 2.898, 2.183], [2.326, 10.105, 13.744], [10.416, 2.933, 12.115], [6.782, 1.621, 10.867], [1.494, 12.823, 11.178], [2.905, 4.804, 0.229]]}}, "structure_relaxed_by_dft": {"cubic_cell_side_angstrom": 14.681, "positions_angstrom": {"Ge": [[9.65, 1.061, 1.368], [0.432, 0.512, 11.012], [0.254, 1.847, 13.108], [10.549, 14.152, 3.239], [14.598, 10.0, 2.434], [12.163, 9.621, 14.054], [1.755, 11.419, 3.342], [0.071, 3.784, 7.856], [13.422, 8.801, 4.21], [3.46, 2.96, 11.865], [5.647, 0.023, 7.334], [7.495, 13.491, 8.525], [10.618, 8.671, 6.869], [10.822, 11.614, 3.359], [11.7, 6.573, 7.784], [8.556, 1.486, 13.533], [13.752, 14.02, 1.197], [3.606, 8.576, 2.702], [14.004, 7.935, 13.705], [1.842, 1.154, 0.161], [3.131, 14.66, 7.806], [7.748, 2.526, 2.23]], "Sb": [[4.397, 5.153, 10.709], [1.144, 4.322, 12.494], [6.749, 8.262, 11.014], [6.506, 7.341, 14.607], [12.686, 0.742, 9.815], [12.67, 11.51, 1.337], [9.154, 0.621, 9.591], [4.725, 11.122, 8.431], [10.23, 5.325, 13.856], [8.374, 8.592, 8.535], [1.149, 8.091, 1.019], [2.193, 14.576, 3.54], [8.798, 9.983, 2.574], [6.613, 12.129, 3.196], [2.993, 5.082, 7.242], [9.934, 11.034, 10.267], [6.727, 10.075, 6.598], [0.686, 7.818, 5.916], [12.177, 10.668, 5.613], [4.939, 3.292, 4.952], [4.985, 14.215, 11.081], [1.603, 13.286, 0.852], [8.476, 11.446, 0.04], [4.178, 8.551, 9.645], [13.041, 0.451, 3.537], [6.576, 11.9, 10.494], [12.712, 10.569, 9.377], [7.232, 5.422, 10.717], [10.422, 3.23, 4.995], [4.72, 13.612, 13.887], [13.01, 6.96, 10.139], [7.089, 13.867, 0.928], [14.664, 12.946, 4.763], [12.257, 13.106, 8.108], [11.726, 6.834, 3.461], [12.54, 1.189, 14.203], [4.015, 6.875, 13.089], [9.847, 9.405, 12.586], [14.023, 11.061, 11.912], [0.448, 13.09, 7.591], [7.649, 5.813, 7.84], [9.289, 13.453, 11.828], [5.92, 10.171, 14.094], [0.988, 8.697, 11.697], [10.315, 6.866, 11.35], [13.179, 5.404, 14.046], [4.39, 10.982, 1.705], [4.363, 1.828, 14.226]], "Te": [[10.159, 4.458, 8.22], [2.094, 5.627, 4.587], [2.955, 9.645, 5.097], [13.326, 5.477, 6.053], [14.03, 5.679, 2.044], [7.289, 3.674, 14.564], [9.258, 0.615, 5.245], [10.583, 8.095, 1.084], [2.599, 1.84, 5.903], [6.564, 2.479, 7.077], [1.224, 2.385, 2.38], [9.126, 7.582, 5.059], [12.003, 13.587, 12.567], [2.264, 1.92, 9.639], [13.342, 4.149, 10.22], [5.715, 6.965, 2.616], [13.273, 1.609, 7.14], [1.331, 6.687, 8.826], [4.874, 7.31, 7.195], [8.112, 4.541, 3.884], [8.764, 12.051, 6.743], [0.827, 10.336, 7.948], [4.926, 13.105, 5.291], [5.414, 1.417, 2.85], [11.415, 2.924, 2.231], [2.392, 10.052, 13.808], [10.49, 2.952, 12.26], [6.841, 1.698, 10.891], [1.508, 12.812, 11.312], [2.876, 4.98, 0.176]]}}, "run_times": ["melt and quench on a learned NEP in LAMMPS, and an anneal on PET-MAD-S 1.6, 6 runs (100 atoms): 1,079 to 1,379 s each on 4 vCPUs (AMD EPYC).", "r²SCAN+rVV10 relaxation in VASP, 6 runs (100 atoms): 569 to 1,458 s each on 16 vCPUs (AMD EPYC, Intel Xeon).", "a step, with no result, 4 runs: 75 to 9,654 s each on 16 vCPUs (AMD EPYC, Intel Xeon).", "r²SCAN+rVV10 elastic constants in VASP, 6 runs (100 atoms): 601 to 1,151 s each on 16 vCPUs (AMD EPYC, Intel Xeon).", "HSE06 levels in VASP, 4 runs (100 atoms): 182 to 440 s each on 16 vCPUs (AMD EPYC, Intel Xeon).", "r²SCAN optical spectrum in VASP, 4 runs (100 atoms): 444 to 790 s each on 16 vCPUs (AMD EPYC, Intel Xeon)."]}